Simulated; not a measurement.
{"formula": "RhPt7", "space_group": "Fm-3m", "property": "magnetic moments under pressure", "method": {"name": "r²SCAN, from cells of slightly less and more volume with the shape and atoms relaxed, at 0 K", "program": "dft", "known_error": "In our tests of r²SCAN on three strongly magnetic metals, the net moment's fall with pressure was within 12% of the measured one in two of them, but three times too small in YFe₂, and in 29 crystals whose d ln m/d ln V was 1 or more, another meta-GGA found no magnetic order in half, and typically differed by a factor of two in the rest."}, "notes": ["The values leave out spin–orbit coupling."], "caution": "The crystal's structure or ground state is in some doubt; see the notes after the results.", "values": {"log_moment_slope_with_log_volume": 7.68, "hydrostatic_bulk_modulus_GPa": 257}, "structure": {"cell": {"a": 7.855}, "sites": [["Rh", "4a", 0, 0, 0], ["Pt", "4b", 0.5, 0.5, 0.5], ["Pt", "24d", 0, 0.25, 0.25]], "relaxed_in": "r²SCAN", "starting_structure": "a calculated one from the Open Quantum Materials Database"}, "ground_state": {"method": "r²SCAN", "program": "dft", "energy_above_hull_meV_per_atom": 9, "magnetic_order": "ferromagnetic"}, "notes_on_the_results": {"notes": ["With 2% less and more volume (steps of 0.02 in ln V), and the shape and atoms relaxed, in the same magnetic order, the pressure changes by +5.45 and −4.85 GPa, which is a bulk modulus of 257 GPa.", "The integral of the spin density's size, which is 0.43 μB per atom, changes by −15.85% when squeezed and by +14.86% when stretched, so d ln m/d ln V is 7.68. The net moment changes by −0.507 and +0.473 μB per formula unit.", "The remaining notes are on the crystal's structure and ground state.", "DFT often gives a metal weak moments that the real one lacks, so this one's may not be real.", "The ground state leaves out spin–orbit coupling, which is strong on Rh, and can change or remove the moments, and with them the order and any gap."]}, "run_times": {"this_property": ["r²SCAN relaxation in a fixed cell, 3 runs (8 atoms, 9×9×9 k-mesh, spin-polarised, 1 step): 8 to 11 s each on 16 vCPUs (AMD EPYC), summing to 27 s."]}}